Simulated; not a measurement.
{"formula": "SrGa2Br8", "space_group": "C2/m", "property": "lattice thermal conductivity", "of": {"temperature_K": 300}, "method": {"name": "harmonic phonons by finite displacements in r²SCAN+rVV10", "program": "Our DFT code for the forces and phonopy 4.13 for the interpolation, with our own scripts for the force constants and sums", "known_error": "In our tests of r²SCAN, 11 of 136 crystals with a measured structure had an imaginary mode, and in 7 crystals whose lowest mode was at 20i to 73i cm⁻¹, VASP's lay within 9 cm⁻¹ of it."}, "notes": ["Wavevectors q are in the reciprocal axes of the conventional cell.", "The remaining notes are on the crystal's structure and ground state.", "The gap of a halide in r²SCAN+rVV10 is typically 25 to 35% too narrow, by our tests."], "caution": "Some of these results are doubtful; see the notes after them.", "values": {"conductivity_W_per_m_K": null}, "structure": {"cell": {"a": 13.382, "b": 7.913, "c": 7.21, "beta": 103.98}, "sites": [["Sr", "2a", 0, 0, 0], ["Ga", "4i", 0.2009, 0, 0.6791], ["Br", "4i", 0.1808, 0, 0.3445], ["Br", "4i", 0.3773, 0, 0.7965], ["Br", "8j", 0.1152, 0.2326, 0.7723]], "relaxed_in": "r²SCAN+rVV10", "starting_structure": "a calculated one from the Open Quantum Materials Database"}, "ground_state": {"method": "r²SCAN+rVV10", "program": "our DFT code", "energy_above_hull_meV_per_atom": 35, "magnetic_order": "none"}, "notes_on_the_results": {"notes": ["No conductivity was calculated, since the Boltzmann equation needs every phonon to be real.", "There are imaginary modes at 6 of the 6 wavevectors that were calculated. The lowest calculated mode is 37i cm⁻¹ at the zone-boundary point q = (1, 0, 0). It has 66% of its kinetic energy on Br and 34% on Sr. Sr moves furthest. So the crystal would distort at 0 K, unless zero-point motion prevents it. Heat can make such a structure stable, which harmonic phonons can't show.", "The remaining notes are on the crystal's structure and ground state.", "The crystal's relaxation moved far from the starting structure.", "The crystal lies 35 meV per atom above another structure of this formula, one built by analogy with a form of SrAl₂Cl₈, in space group P2/c."]}, "run_times": {"this_property": ["Our DFT code, r²SCAN+rVV10 single point, 23 runs (11 atoms, 48 k-points): 22 to 33 s each on 4 vCPUs (Intel Xeon), summing to 11 min.", "Our DFT code, r²SCAN+rVV10 single point, 69 runs (22 atoms, 24 k-points): 8 to 28 s each on 16 vCPUs, summing to 21 min.", "Our DFT code, r²SCAN DFPT permittivity and Born charges with their ground state (11 atoms, 30 k-points, further k-points of its own for the field's response): 19 s on 16 vCPUs (Intel Xeon).", "phonopy, phonon spectrum and thermal properties from given force constants (11 atoms): 6 s on 4 vCPUs (Intel Xeon).", "phonopy, phonon density of states from given force constants (11 atoms): 2 s on 4 vCPUs (Intel Xeon).", "Together these used 6.4 vCPU-hours."]}}